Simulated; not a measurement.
{"formula": "MgV2O2(PO4)2", "space_group": "P1", "property": "magnetic ground state among collinear orders", "method": {"name": "r²SCAN+U (U = 1 eV on V)", "program": "dft", "known_error": "On oxides and halides with a U in our tests, it told rightly whether a magnet has a net moment or is an antiferromagnet in 158 of 184, missed measured ordered moments by 0.3 μB on average, and gave an order to 10 of 11 that really have none. Its competing phases and elements may have used any of our builds. Put on one zero, their energies agreed within 0.13 meV per atom in nine of ten, but about one magnetic run in fifty ended in another state."}, "notes": ["The moments are spins alone, and a site's is that within a sphere whose radius is about 0.4 of its atom's shortest bond.", "A label such as V1 counts that element's sites, in the structure's order.", "A U can give moments to a compound with one d electron that really has none, as it does the metal SrVO₃, and VO₂, whose ions really pair."], "caution": "Some of these results are doubtful; see the notes after them.", "structure": {"cell": {"a": 5.191, "b": 5.318, "c": 6.967, "alpha": 107.39, "beta": 107.39, "gamma": 97.47}, "sites": [["Mg", "1a", 0, 0, 0], ["V", "1a", 0.7465, 0.3701, 0.7959], ["V", "1a", 0.7431, 0.4009, 0.308], ["P", "1a", 0.08, 0.0162, 0.5346], ["P", "1a", 0.4232, 0.7467, 0.0335], ["O", "1a", 0.0549, 0.7128, 0.4342], ["O", "1a", 0.1155, 0.6382, 0.8826], ["O", "1a", 0.3809, 0.1558, 0.6813], ["O", "1a", 0.4276, 0.0519, 0.1293], ["O", "1a", 0.4903, 0.6052, 0.1947], ["O", "1a", 0.6312, 0.7173, 0.9126], ["O", "1a", 0.6759, 0.4284, 0.5303], ["O", "1a", 0.8449, 0.3234, 0.0402], ["O", "1a", 0.906, 0.0606, 0.6851], ["O", "1a", 0.985, 0.1319, 0.353]], "relaxed_in": "r²SCAN+U (U = 1 eV on V)", "starting_structure": "a calculated one from the Materials Project"}, "values": {"magnetic_order": "ferromagnetic", "kind_of_order_is_decided_in_this_method": false, "net_moment_μB_per_formula_unit": 2.0, "magnetisation_T": 0.14, "site_moments_μB": {"V1": 0.76, "V2": 0.75, "O7": -0.11, "O8": -0.07}, "list_of_orders": [{"order": "parallel spins", "energy_meV_per_magnetic_atom": 0}, {"order": "spins opposed in none of the V1–V2 pairs at 3.45 Å, none at 3.53 Å, all of the V1–V1 pairs at 5.19 Å and all of the V1–V2 pairs at 5.25 Å", "energy_meV_per_magnetic_atom": 0.0}, {"order": "spins opposed in none of the V1–V2 pairs at 3.45 Å, none at 3.53 Å, none of the V1–V1 pairs at 5.19 Å and all of the V1–V2 pairs at 5.25 Å", "energy_meV_per_magnetic_atom": 0.2}, {"order": "spins opposed in all of the V1–V2 pairs at 3.45 Å, none at 3.53 Å, all of the V1–V1 pairs at 5.19 Å and none of the V1–V2 pairs at 5.25 Å", "energy_meV_per_magnetic_atom": 3.1}]}, "ground_state": {"method": "r²SCAN+U", "program": "dft", "energy_above_hull_meV_per_atom": 33}, "notes_on_the_results": {"notes": ["By their coarse meshes of k-points, the list's energies can be several meV off.", "The crystal lies 33 meV per atom above another structure of this formula, one built by analogy with a form of NiV₂P₂O₁₀, in space group P2_1/c.", "The magnetic order is undecided, since the lowest states are too close to rank with confidence. One of them has opposed spins and no net moment, and the values are for another. The pairs that O bridges at over 140° are V–O–V at 3.45 Å (151°).", "This is the lowest state found from 17 collinear starts. The list's distances and energies, per V, are from rougher runs with fewer k-points, on the structure relaxed from parallel spins. With the full k-points, and relaxed only where that promised a gain, the best other state lies within 0.1 meV per V of it. The gap depends on the order: in r²SCAN+U and on the same k-points, another state, with opposed spins and no net moment, has a gap that is 0.18 eV wider. In the rougher runs, an opposed order at +3.1 meV per V has a gap in r²SCAN+U that is 0.43 eV wider than parallel spins'. The list leaves out further states, from +0.7 up.", "The electrons with a U may settle in several states, and this is the lowest that a search found in this cell."]}}